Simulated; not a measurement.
{"formula": "NbIrSn", "space_group": "F-43m", "property": "vacancy", "of": {"defect": "Ir vacancy", "charge": 0}, "method": {"name": "r²SCAN supercell, relaxed in a fixed cell", "program": "dft", "known_error": "In 25 pure metals the vacancy's energy was 0.3 eV from the measured one on average and up to 1.1 eV off, and five vacancies other than O's in compounds with a gap were 0.2 to 1.1 eV too low; no alloy or metallic compound was checked, and of magnetic compounds only two oxides, whose O vacancies were 0.3 and 0.9 eV too high."}, "notes": ["It is in a supercell of 60 atoms that repeats every 11.6 Å.", "In the compound the chemical potential of Ir is at most its element's, and wherever it is lower, the vacancy costs less by as much.", "This functional tends to spread electrons that may really be localised, with a distortion and a deep level, and no starting structure was made to localise a single one.", "Only the neutral defect was calculated, though in a crystal with a gap a charged one may cost less.", "The values leave out spin–orbit coupling.", "The remaining notes are on the crystal's structure and ground state.", "In an intermetallic compound, boride, carbide or silicide of a transition metal, the gap in r²SCAN can be too wide as well as too narrow."], "caution": "Some of these results are doubtful; see the notes after them.", "structure": {"cell": {"a": 6.202}, "sites": [["Nb", "4a", 0, 0, 0], ["Ir", "4c", 0.25, 0.25, 0.25], ["Sn", "4b", 0.5, 0.5, 0.5]], "relaxed_in": "r²SCAN", "starting_structure": "a calculated one from the Alexandria database"}, "values": {"formation_energy_with_its_atom_put_in_its_element_eV": 4.45, "the_same_with_no_atom_moved_eV": 4.8, "element_as": "fcc Ir (space group Fm-3m)", "change_of_net_moment_muB": null}, "ground_state": {"method": "r²SCAN", "program": "dft", "energy_above_hull_meV_per_atom": 0, "magnetic_order": "none"}, "notes_on_the_results": {"notes": ["Relaxing moves the nearest atoms: 4 Nb by 0.04 Å inwards; 4 Sn by 0.14 Å inwards.", "It has no moment in this cell, where both spins share an odd number of electrons equally, though a lone vacancy would have at least one unpaired. The crystal's gap in r²SCAN is 0.87 eV, and the vacancy leaves 1.0 electrons in the conduction band or near it. Electrons or holes crowd the band of so small a cell, and an estimate of that, 0.18 eV, has been taken off the energy. Even so, the vacancy's energy can lie 0.5 eV from a lone one's.", "A learned potential (PET-OMat) gave DFT its first guess, and found no other low minimum by pushing the atoms around this vacancy."]}, "run_times": {"this_property": ["The learned potential PET-OMat, relaxations of a supercell with a vacancy (59 atoms, 1 defect position): 37 s on 16 vCPUs (AMD EPYC).", "r²SCAN relaxation in a fixed cell, 2 runs (2×2×2 k-mesh, 4 steps): 19 s (60 atoms) and 22 s (59 atoms) on 16 vCPUs (AMD EPYC).", "r²SCAN single point, 3 runs (59 atoms): from 35 s to 46 s (both of those: 2×2×2 k-mesh, spin-polarised) on 16 vCPUs (AMD EPYC), summing to 2.0 min.", "r²SCAN single point, 3 runs: from 4 s (3 atoms, 160 k-points) to 49 s (59 atoms, 2×2×2 k-mesh) on 4 vCPUs (Intel Xeon), summing to 62 s.", "Together these used 56 vCPU-minutes.", "Its runs, timed or not, include those on the perfect crystal, but not any shared ones behind its element's energy."]}}